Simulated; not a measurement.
{"formula": "Eu2Tc2O7", "space_group": "Fd-3m", "property": "electric field gradients and quadrupole couplings", "method": {"name": "r²SCAN", "program": "dft", "known_error": "In our tests on 74 crystals, none a known magnet or with a U, 83 quadrupole couplings lay typically 10% from the measured ones, but small ones can be far off, and in four salts with nearly degenerate d orbitals Fe's Mössbauer splittings were mostly 1.6 to 3 times too large."}, "notes": ["The gradients are for atoms at rest. Vzz is the tensor's principal value of largest size. A coupling is the size of eQVzz/h, for the isotope's tabulated quadrupole moment Q (Stone, IAEA, INDC(NDS)-0833, 2021). A site's number counts its element's sites in the structure's order.", "Spin–orbit coupling is left out, which can move the gradients at and beside Eu. In our tests it moved some heavy elements' by next to nothing, and Bi's in Bi₂Se₃ by over half.", "The remaining notes are on the crystal's structure and ground state.", "r²SCAN can make the volume of a compound of divalent Eu 5% too small. It also binds trivalent Eu too weakly, by about 0.6 eV for each Eu atom beyond its usual error, in our test against measurement.", "r²SCAN can give a metal moments that are too large, or that the real one lacks, and can choose the wrong order."], "caution": "Some of these results are doubtful; see the notes after them.", "values": {"sites": {"Eu": {"Vzz_1e21_V_per_m2": null}, "Tc": {"Vzz_1e21_V_per_m2": 5.36, "asymmetry": 0.41, "isotope": "99Tc", "quadrupole_coupling_size_MHz": 16.7, "highest_NQR_line_MHz": 2.75}, "O1": {"Vzz_1e21_V_per_m2": 0.14, "asymmetry": 0.0, "Vzz_axis": "along ⟨111⟩ (towards a neighbouring Eu)", "isotope": "17O", "quadrupole_coupling_size_MHz": 0.086, "highest_NQR_line_MHz": 0.026}, "O2": {"Vzz_1e21_V_per_m2": 4.8, "asymmetry": 0.64, "Vzz_axis": "along ⟨110⟩", "isotope": "17O", "quadrupole_coupling_size_MHz": 2.97, "highest_NQR_line_MHz": 0.833}}}, "structure": {"origin_choice": 2, "cell": {"a": 10.36}, "sites": [["Eu", "16c", 0, 0, 0], ["Tc", "16d", 0.5, 0.5, 0.5], ["O", "8a", 0.125, 0.125, 0.125], ["O", "48f", 0.4226, 0.125, 0.125]], "relaxed_in": "r²SCAN", "starting_structure": "a guess, made by putting other elements into another crystal's structure, and relaxing or resizing it with learned potentials"}, "ground_state": {"method": "r²SCAN", "program": "dft", "energy_above_hull_meV_per_atom": 0, "magnetic_order": "ferrimagnetic", "kind_of_order_is_decided_in_this_method": false}, "notes_on_the_results": {"notes": ["In 10²¹ V/m², Vzz comes out as −22.0 (asymmetry 0.00) at Eu. That isn't given as a value, since the f shell isn't half full, and this calculation can't be relied on for which of its orbitals are filled.", "By Löwdin's projections, O1's p orbital along the axis of Vzz holds 1.63 electrons, and the two across it 1.63 each on average; O2's p orbital along the axis of Vzz holds 1.56 electrons, and the two across it 1.70 each on average. These counts move charge from anions to cations, so they compare only between sites with like neighbours, and to about 0.03 electron. In our tests an imbalance of under 0.2 electron followed the gradient poorly.", "The structure's symmetry would allow no gradient at O1, but the magnetic order, or a distortion too slight to be shown, breaks that symmetry.", "At Tc, a coarser mesh of k-points may change the gradient by up to a quarter, or by 0.04 × 10²¹ V/m² where it is small.", "The gradients are those of the magnetic state, whose order, uneven filling of the orbitals or slight distortion can give a site a gradient or an asymmetry that the structure's symmetry forbids. Where it makes a site's atoms differ, the largest is given. Vzz runs from +4.46 to +4.80 at O2, from −22.0 to −20.4 at Eu and from +4.57 to +5.36 at Tc. An NQR line leaves out the hyperfine field of that order, which would split it.", "The remaining notes are on the crystal's structure and ground state.", "Its Eu has a moment of about 6 μB, which marks it as trivalent, or nearly so. The real trivalent ion has no moment in its ground state, since its orbital moment, which is left out here, cancels its spin. r²SCAN also puts its one empty majority-spin 4f level at or just above the Fermi level, which closes any real gap or makes it far too narrow.", "The magnetic order is undecided, since the lowest states are too close to rank with confidence.", "In its magnetic order, a distortion strains the crystal by up to 0.4% and shifts atoms by up to 0.01 Å, which is averaged out in the structure that is given.", "r²SCAN puts europium's filled 4f states too high, which often closes a gap, and then makes its magnetic order unreliable. In that functional the crystal's electrons nearly fill whole bands, so the real one may well be a semiconductor."]}, "run_times": {"this_property": ["r²SCAN single point with electric field gradients, 2 runs (22 atoms, spin-polarised): 80 s (7×7×7 k-mesh) and 4.0 min (9×9×9 k-mesh) on 16 vCPUs (Intel Xeon).", "r²SCAN single point (22 atoms, 7×7×7 k-mesh, spin-polarised): 68 s on 16 vCPUs (AMD EPYC).", "Together these used 1.7 vCPU-hours."]}}